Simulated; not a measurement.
{"formula": "CrPd14In", "space_group": "P4/mmm", "property": "relaxed structure and formation energy", "method": {"name": "r²SCAN", "program": "dft", "known_error": "On magnetic metals in our tests, it missed measured formation enthalpies by 0.08 eV per atom and volumes by 2% on average. Its competing phases and elements may have used any of our builds. Put on one zero, their energies agreed within 0.13 meV per atom in nine of ten, but about one magnetic run in fifty ended in another state."}, "notes": ["A learned potential took the relaxation's first steps, and DFT finished it. No distortion of lower symmetry was looked for, except any that an order of spins or orbitals brings, so the crystal may be unstable against one.", "The hull is built from a list of measured and predicted phases of these elements, in the same method. Most of those were relaxed by a learned potential and then loosely by DFT, which in a few left the potential's cell as it was.", "In our tests the cohesive energies of 22 transition metals missed by 0.4 eV per atom on average, and a compound carries its elements' errors in proportion.", "The states at the Fermi level are averaged over about 0.1 eV.", "A label such as Pd1 counts that element's sites, in the structure's order.", "Our list of phases has no other structure of this formula, so none was compared.", "r²SCAN puts the magnetic metals Cr, Fe and Co too low in energy beside many of their compounds, so one that has been made can seem unstable, most of all where that element is among its competing phases. In our tests, the formation energies of CoSb, Co₂P, Zr₂Co, HfCo₂, FeGe, FeSi and Cr₃Si lay about 0.1 to 0.2 eV per atom above measured ones, but those of Pt's alloys with Cr or Fe (CrPt₃, FePt, FePt₃ and Fe₃Pt) lay about as far below.", "r²SCAN can give a metal moments that are too large, or that the real one lacks, and can choose the wrong order."], "caution": "Some of these results are doubtful; see the notes after them.", "values": {"formation_energy_eV_per_atom": -0.16, "energy_above_hull_meV_per_atom": 14, "cohesive_energy_eV_per_atom": 4.12, "band_gap_eV": 0.0, "states_at_fermi_level_per_eV_per_atom": 1.28, "unenhanced_sommerfeld_coefficient_mJ_per_K2_per_mol_of_atoms": 3.01, "density_g_per_cm3": 11.36, "volume_Å3_per_atom": 15.13, "magnetic_order": "ferromagnetic", "kind_of_order_is_decided_in_this_method": false, "net_moment_μB_per_formula_unit": 2.52, "dimensions_of_bonding": 3, "is_polar": false, "nearest_neighbours_Å": {"Cr–Pd": 2.75, "Pd–Pd": 2.75, "Pd–In": 2.78}, "neighbours": {"Cr": "12 Pd (8 at 2.75 and 4 at 2.78 Å) [cuboctahedron]", "Pd1, Pd2 and Pd3": "12 Pd at 2.77 to 2.80 Å [cuboctahedron]", "Pd4": "8 Pd at 2.77 Å, 2 Cr at 2.78 Å and 2 In at 2.78 Å [cuboctahedron]", "Pd5": "10 Pd at 2.75 to 2.81 Å, 1 Cr at 2.75 Å and 1 In at 2.78 Å [cuboctahedron]", "In": "12 Pd at 2.78 Å [cuboctahedron]"}, "shortest_distances_of_other_pairs_Å": {"Cr–In": 3.93}, "lowest_mixture_of_other_formulas": [{"formula": "CrPd8", "space_group": "I4/mmm", "share_of_atoms": 0.562, "formation_energy_eV_per_atom": -0.078, "structure_is_from": "OQMD"}, {"formula": "Pd8In", "space_group": "I4/mmm", "share_of_atoms": 0.281, "formation_energy_eV_per_atom": -0.231, "structure_is_from": "Alexandria"}, {"formula": "Pd4In", "space_group": "I4/m", "share_of_atoms": 0.156, "formation_energy_eV_per_atom": -0.414, "structure_is_from": "our own calculations"}], "energy_above_that_mixture_meV_per_atom": 14}, "structure": {"cell": {"a": 5.558, "c": 7.838}, "sites": [["Cr", "1a", 0, 0, 0], ["Pd", "1b", 0, 0, 0.5], ["Pd", "1d", 0.5, 0.5, 0.5], ["Pd", "2e", 0, 0.5, 0.5], ["Pd", "2f", 0, 0.5, 0], ["Pd", "8r", 0.2474, 0.2474, 0.2489], ["In", "1c", 0.5, 0.5, 0]], "relaxed_in": "r²SCAN", "before_relaxation": {"source": "a calculated one from the Alexandria database", "space_group": "P4/mmm", "cell": {"a": 5.626, "c": 7.857}, "sites": [["Cr", "1a", 0, 0, 0], ["Pd", "1b", 0, 0, 0.5], ["Pd", "1d", 0.5, 0.5, 0.5], ["Pd", "2e", 0, 0.5, 0.5], ["Pd", "2f", 0, 0.5, 0], ["Pd", "8r", 0.2466, 0.2466, 0.2482], ["In", "1c", 0.5, 0.5, 0]]}}, "notes_on_the_results": {"notes": ["The formation energy is relative to antiferromagnetic bcc Cr, fcc Pd (ferromagnetic in r²SCAN, unlike the real metal; the moments lower that metal by about 10 meV per Pd atom) and tetragonal In.", "The magnetic order is undecided, since the lowest states are too close to rank with confidence."]}, "run_times": {"relaxation_and_ground_state": ["The learned potential PET-OMat, first guess at the structure, which DFT may not use (16 atoms): 8 s on 4 vCPUs (AMD EPYC).", "r²SCAN single point, 4 runs (16 atoms, spin-polarised): from 10 s (36 k-points) to 44 s (192 k-points, light settings) on 4 vCPUs, summing to 87 s.", "r²SCAN single point, 9 runs (spin-polarised): from 11 s (16 atoms, 256 k-points, light settings) to 6.1 min (64 atoms, 64 k-points, light settings) on 16 vCPUs, summing to 11 min.", "r²SCAN relaxation, 2 runs (spin-polarised): 13 s (16 atoms, 150 k-points, 5 steps) and 87 s (32 atoms, 432 k-points, 4 steps) on 16 vCPUs (AMD EPYC).", "r²SCAN single point (32 atoms, 324 k-points, spin-polarised): 8.8 min on 32 vCPUs (Intel Xeon).", "r²SCAN relaxation (32 atoms, 324 k-points, spin-polarised, 6 steps): 33 min on 32 vCPUs (Intel Xeon).", "r²SCAN single point with band energies (16 atoms, 864 k-points, bands at 100 k-points, spin-polarised): 34 s on 16 vCPUs (AMD EPYC).", "Together these used 26 vCPU-hours."]}}